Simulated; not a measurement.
{"formula": "Hf3ZrBi2As2", "space_group": "P3m1", "property": "relaxed structure and formation energy", "method": {"name": "r²SCAN", "program": "our DFT code", "known_error": "On compounds other than oxides and halides in our tests, it missed measured formation enthalpies by 0.06 eV per atom and volumes by 1.6% on average. Its competing phases and elements may have used any of our builds. Put on one zero, their energies agreed within 0.13 meV per atom in nine of ten, but about one magnetic run in fifty ended in another state."}, "notes": ["A learned potential took the relaxation's first steps, and DFT finished it. No distortion of lower symmetry was looked for, except any that an order of spins or orbitals brings, so the crystal may be unstable against one.", "The hull is built from a list of measured and predicted phases of these elements, in the same method. Most of those were relaxed by a learned potential and then loosely by DFT, which in a few left the potential's cell as it was.", "In our tests the cohesive energies of 22 transition metals missed by 0.4 eV per atom on average, and a compound carries its elements' errors in proportion.", "Without spin–orbit coupling, which lowers free atoms of Tl, Pb, Bi and Po, the cohesive energy is too high.", "The states at the Fermi level are averaged over about 0.1 eV.", "A label such as Hf1 counts that element's sites, in the structure's order.", "Our list of phases has no other structure of this formula, so none was compared."], "structure": {"cell": {"a": 3.944, "c": 13.409}, "sites": [["Hf", "1a", 0, 0, 0], ["Hf", "1a", 0, 0, 0.2922], ["Hf", "1b", "1/3", "2/3", 0.4978], ["Zr", "1b", "1/3", "2/3", 0.7929], ["Bi", "1a", 0, 0, 0.6437], ["Bi", "1b", "1/3", "2/3", 0.1464], ["As", "1c", "2/3", "1/3", 0.395], ["As", "1c", "2/3", "1/3", 0.8988]], "relaxed_in": "r²SCAN", "before_relaxation": {"source": "a calculated one from the Open Quantum Materials Database", "space_group": "P3m1", "cell": {"a": 3.954, "c": 13.496}, "sites": [["Hf", "1a", 0, 0, 0], ["Hf", "1a", 0, 0, 0.2932], ["Hf", "1b", "1/3", "2/3", 0.4979], ["Zr", "1b", "1/3", "2/3", 0.7934], ["Bi", "1a", 0, 0, 0.6442], ["Bi", "1b", "1/3", "2/3", 0.1467], ["As", "1c", "2/3", "1/3", 0.3956], ["As", "1c", "2/3", "1/3", 0.899]]}}, "values": {"formation_energy_eV_per_atom": -0.79, "energy_above_hull_meV_per_atom": 0, "cohesive_energy_eV_per_atom": 5.18, "band_gap_eV": 0.0, "states_at_fermi_level_per_eV_per_atom": 0.25, "unenhanced_sommerfeld_coefficient_mJ_per_K2_per_mol_of_atoms": 0.59, "density_g_per_cm3": 10.98, "volume_Å3_per_atom": 22.58, "magnetic_order": "none", "formation_energy_with_spin_orbit_eV_per_atom": -0.78, "band_gap_with_spin_orbit_eV": 0.0, "states_at_fermi_level_with_spin_orbit_per_eV_per_atom": 0.23, "dimensions_of_bonding": 3, "is_polar": true, "nearest_neighbours_Å": {"Hf–As": 2.65, "Zr–As": 2.68, "Hf–Bi": 3.0}, "neighbours": {"Hf1": "3 As at 2.65 Å, 3 Bi at 3.01 Å and 3 Zr at 3.59 Å", "Hf2 and Hf3": "3 As at 2.66 Å, 3 Bi at 3.00 Å and 3 Hf at 3.58 Å", "Zr": "3 As at 2.68 Å, 3 Bi at 3.03 Å and 3 Hf at 3.59 Å", "Bi1": "3 Hf at 3.00 Å and 3 Zr at 3.03 Å", "Bi2": "6 Hf (3 at 3.00 and 3 at 3.01 Å) [trigonal prism]", "As1": "6 Hf at 2.66 Å [AsHf₆ octahedron, angles 84 to 96°]", "As2": "3 Hf at 2.65 Å and 3 Zr at 2.68 Å [AsHf₃Zr₃ octahedron, angles 85 to 96°]"}, "shortest_distances_of_other_pairs_Å": {"Zr–Zr": 3.94, "Bi–Bi": 3.94}, "lowest_mixture_of_other_formulas": [{"formula": "Hf2BiAs", "space_group": "P6_3/mmc", "share_of_atoms": 0.5, "formation_energy_eV_per_atom": -0.728, "structure_is_from": "OQMD"}, {"formula": "HfZrBiAs", "space_group": "P6_3mc", "share_of_atoms": 0.5, "formation_energy_eV_per_atom": -0.852, "structure_is_from": "OQMD"}], "energy_above_that_mixture_meV_per_atom": 0}, "notes_on_the_results": {"notes": ["The values with spin–orbit coupling rest on a further run, with no atom moved. All the others leave it out. In our tests on six compounds, our DFT code and VASP differed by 0.01 eV per atom on average in the coupling's effect on the formation energy. The coupling's change in the states at the Fermi level is only rough, above all near a band's edge, since its tetrahedra aren't corrected for the bands' curvature.", "Through its 3 As, Hf1 shares edges with 3 Zr, and corners with 6 Hf (Hf–As–Hf 96°) and 3 Zr. Through their 3 As, Hf2 and Hf3 each share edges with 3 Hf, and corners with 9 Hf (Hf–As–Hf 96 to 180°). Through its 3 As, Zr shares edges with 3 Hf, and corners with 3 Hf and 6 Zr (Zr–As–Zr 95°). That count leaves out Bi.", "The formation energy is relative to hcp Hf, ω-Zr (lower in r²SCAN than its usual form), rhombohedral Bi and black As (not its usual form).", "The relaxed crystal is itself among the listed phases, one from OQMD.", "No lower state came from starting with parallel or opposed spins.", "It has no gap, as the valence and conduction bands overlap, by at least 0.65 eV.", "With spin–orbit coupling it has no gap, as the valence and conduction bands overlap by at least 0.53 eV. Without it there is none, as they overlap by at least 0.65 eV. The two overlaps come from different k-points, so a change in them needn't all be the coupling's."]}, "run_times": {"relaxation_and_ground_state": ["The learned potential PET-MAD, first guess at the structure, which DFT may not use (8 atoms): 15 s on 4 vCPUs (AMD EPYC).", "Our DFT code, r²SCAN single point, 8 runs (8 atoms): from 13 s (288 k-points, light settings) to 35 s (676 k-points) on 4 vCPUs (AMD EPYC), summing to 2.5 min.", "Our DFT code, r²SCAN single point, 3 runs (16 atoms, spin-polarised, light settings): from 19 s to 38 s (both of those: 144 k-points) on 16 vCPUs (AMD EPYC), summing to 94 s.", "Our DFT code, r²SCAN relaxation (8 atoms, 225 k-points, 5 steps): 27 s on 4 vCPUs (AMD EPYC).", "Our DFT code, r²SCAN single point with band energies, 2 runs (8 atoms, 300 k-points): 16 s (bands at 522 k-points) and 18 s (bands at 178 k-points) on 16 vCPUs (AMD EPYC).", "Our DFT code, r²SCAN single point with band energies, 2 runs (8 atoms, 300 k-points): 18 s (bands at 30 k-points) and 24 s (bands at 36 k-points) on 4 vCPUs (AMD EPYC).", "Our DFT code, r²SCAN single point with density of states (8 atoms, 144 k-points, 1,152-point k-mesh for the density of states): 26 s on 4 vCPUs (AMD EPYC).", "Our DFT code, r²SCAN+SOC single point with density of states (8 atoms, 144 k-points, 1,152-point k-mesh for the density of states): 28 s on 16 vCPUs (AMD EPYC).", "Our DFT code, r²SCAN+SOC single point with band energies (8 atoms, 144 k-points, bands at 12 k-points): 15 s on 16 vCPUs (AMD EPYC).", "Together these used 63 vCPU-minutes."]}}